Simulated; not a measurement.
{"formula": "SrCa5O6", "space_group": "C2/m", "property": "point defect", "of": {"defect": "interstitial H"}, "method": {"name": "r²SCAN supercell at one k-point, searched from several starting structures in PBEsol, corrected for its size, and set against HSE06's band edges", "program": "VASP 6.6.1, with our DFT code for the band edges and the permittivity, and pydefect 0.10.1 for the correction", "known_error": "Hydrogen's levels were 0.07 eV from measured ones on average in eight semiconductors, though in wide gaps it came out deep where a shallow state is also seen; formation energies were 0.5 eV off for Schottky and Frenkel pairs, nearly all in halides, and a like calculation of neutral oxygen vacancies was 0.8 eV off."}, "notes": ["Charges from +1 to −1 were calculated, in a supercell of 60 atoms whose images lie 9.7 Å apart. There, at one mean-value k-point, away from Γ, VASP relaxed twelve defect structures with PBEsol, and then, with r²SCAN, the best at each charge that the defect held. A relaxation stops, often at its first step in the second functional, once it is predicted to gain under 4 meV more in the first or 8 meV in the second, and that gain is counted. One that runs out of steps may have up to 50 meV left. The size correction (after Kumagai and Oba) uses a static permittivity of 15.3 to 15.6 by axis.", "Only its likeliest places were calculated, so a lower one may have been missed. Only the nearest neighbours are listed, so longer bonds may be left out. HSE06 often makes so wide a gap too narrow, by a few tenths of an eV or, in the widest, by over 2 eV, so levels may lie further from one edge or both than is given, and one just inside the true gap may be missed. The edges' error also passes into the formation energies of charged states, and of those with a shallow or localised carrier.", "The remaining notes are on the crystal's structure and ground state.", "The gap in r²SCAN is typically 20 to 30% too narrow, by our tests."], "caution": "Some of these results are doubtful; see the notes after them.", "structure": {"cell": {"a": 5.954, "b": 10.314, "c": 5.949, "beta": 109.48}, "sites": [["Sr", "2a", 0, 0, 0], ["Ca", "2d", 0, 0.5, 0.5], ["Ca", "4g", 0, 0.3334, 0], ["Ca", "4h", 0, 0.1683, 0.5], ["O", "4i", 0.2582, 0, 0.7435], ["O", "8j", 0.2433, 0.3281, 0.7462]], "relaxed_in": "r²SCAN", "starting_structure": "a calculated one from the Alexandria database"}, "values": {"host_band_gap_eV": 5.19, "stable_charges": [1, -1], "transition_levels": [{"charges": "+1/-1", "above_valence_band_eV": 3.52, "below_conduction_band_eV": 1.67}], "formation_energy_with_fermi_level_at_valence_band_top_eV": {"+1": -1.12, "-1": 5.92}, "formation_energy_with_fermi_level_in_mid_gap_eV": 1.47, "growth_for_these_energies": {"favours_the_defect": "most", "chemical_potentials_from_elements_at_0_K_eV": {"H": -0.71}, "in_equilibrium_with": ["H₂ gas at 1000 K and 1 bar"]}}, "ground_state": {"method": "r²SCAN", "program": "our DFT code", "energy_above_hull_meV_per_atom": 19, "magnetic_order": "none"}, "notes_on_the_results": {"notes": ["Aligned by the mean electrostatic potential, HSE06's valence-band top lies 0.73 eV below r²SCAN's, and its conduction-band bottom 0.38 eV above r²SCAN's, whose gap is 4.09 eV with the supercell's settings. Unless it is said below, a deep level stays put while those edges move, so its depth changes by that edge's shift.", "The level (+1/−1) takes more than one electron at once (negative U), and there the charge 0 lies 0.67 eV higher with its electron self-trapped (and its self-interaction taken out).", "At a charge of +1, it has 1 O at 0.95 Å. At a charge of −1, it has 3 Ca at 2.03 Å, 1 Sr at 2.11 Å and 4 O at 2.30 to 2.41 Å.", "These further numbers aren't settled. The distortion that traps the electron costs 2.68 eV, so that its light would peak at 1.52 eV.", "With the Fermi level at the valence-band top, the formation energy is 3.07 eV at a charge of 0. By these runs that charge is never stable.", "H₂ is taken as no richer than at 1000 K and 1 bar, and all else is at 0 K. Steam and hydrogen's other gaseous compounds are counted only as solids at 0 K, so in a crystal that hydrogen reduces easily the true formation energy is higher. With the Fermi level less than 1.12 eV above the valence-band top its energy is below zero, so it would form until it had pushed the Fermi level back."]}, "run_times": {"this_property": ["Our DFT code, r²SCAN single point (12 atoms, 60 k-points): 9 s on 4 vCPUs (AMD EPYC).", "Our DFT code, HSE06 single point with band energies (12 atoms, 36 k-points, bands at 1 k-point): 34 s on 16 vCPUs (AMD EPYC).", "Our DFT code, r²SCAN single point with band energies (12 atoms, 5×5×5 k-mesh, bands at 4 k-points): 13 s on 4 vCPUs (AMD EPYC).", "Our DFT code, r²SCAN DFPT Γ-point phonons, permittivity and Born charges with their ground state (12 atoms, 60 k-points, further k-points of its own for the field's response): 26 s on 16 vCPUs (AMD EPYC).", "pydefect, finite-size charge corrections, 16 runs: 2 to 4 s each on 4 vCPUs (AMD EPYC), summing to 46 s.", "Its runs, timed or not, include those on the perfect crystal, and any on an element, but not those behind its hull of competing phases."]}}